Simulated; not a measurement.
{"formula": "MgCdS2", "space_group": "P1", "property": "band gap under pressure", "method": {"name": "r²SCAN, from cells of slightly less and more volume with the shape and atoms relaxed, at 0 K", "program": "dft", "known_error": "In our tests of r²SCAN on nine mostly stiff crystals without moments, the gap's dE/d ln V was on average 1.0 eV from the measured one and its dE/dP 7 meV per GPa, though a soft crystal's error per GPa can be many times that."}, "notes": ["The remaining notes are on the crystal's structure and ground state.", "The gap in r²SCAN is typically 20 to 30% too narrow, by our tests."], "caution": "The crystal's structure or ground state is in some doubt; see the notes after the results.", "structure": {"cell": {"a": 3.907, "b": 6.329, "c": 7.773, "alpha": 89.49, "beta": 76.39, "gamma": 89.11}, "sites": [["Mg", "1a", 0, 0, 0], ["Mg", "1a", 0.4588, 0.4133, 0.7128], ["Cd", "1a", 0.3243, 0.4967, 0.2467], ["Cd", "1a", 0.8779, 0.9135, 0.5434], ["S", "1a", 0.0435, 0.3019, 0.5366], ["S", "1a", 0.2883, 0.7873, 0.7396], ["S", "1a", 0.4893, 0.2387, 0.9952], ["S", "1a", 0.8219, 0.7585, 0.25]], "relaxed_in": "r²SCAN", "starting_structure": "a calculated one from the Alexandria database"}, "values": {"gap_slope_with_pressure_meV_per_GPa": 54.4, "gap_slope_with_log_volume_eV": -3.11, "least_direct_gap_slope_with_log_volume_eV": -3.11, "hydrostatic_bulk_modulus_GPa": 57.1}, "ground_state": {"method": "r²SCAN", "program": "dft", "energy_above_hull_meV_per_atom": 76, "band_gap_eV": 2.48, "magnetic_order": "none"}, "notes_on_the_results": {"notes": ["With 2% less and more volume (steps of 0.02 in ln V), and the shape and atoms relaxed, the pressure changes by +1.18 and −1.10 GPa, which is a bulk modulus of 57.1 GPa. Each 1% of volume changes a by 0.42%, b by 0.25% and c by 0.36%, and the angles too.", "The r²SCAN gap changes by +62 meV when squeezed and by −62 meV when stretched, so dE/d ln V is −3.11 eV and dE/dP is 54.4 meV per GPa.", "The gap stays direct, so the least direct gap has nearly the same slope.", "The remaining notes are on the crystal's structure and ground state.", "Another structure of this formula, one built by analogy in space group P-4m2, lies 59 meV per atom below the crystal."]}, "run_times": {"this_property": ["r²SCAN relaxation in a fixed cell, 9 runs (8 atoms, 192 k-points): from 7 s (2 steps) to 51 s (4 steps) on 16 vCPUs, summing to 2.6 min.", "r²SCAN single point with band energies, 3 runs (8 atoms, 54 k-points, bands at 103 k-points): 27 to 40 s each on 4 vCPUs (Intel Xeon), summing to 94 s.", "Together these used 48 vCPU-minutes."]}}